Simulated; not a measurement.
{"formula": "Na3VO4·3H2O", "space_group": "R3", "property": "point defect", "of": {"defect": "Cl on O's site", "site": ["O", "9b", 0.1243, 0.6891, 0.8624]}, "method": {"name": "r²SCAN supercell at one k-point, searched from several starting structures in PBEsol, corrected for its size, and set against HSE06's band edges", "program": "VASP 6.6.1, with our DFT code for the band edges and the permittivity, and pydefect 0.10.1 for the correction"}, "notes": ["Only the nearest neighbours are listed, so longer bonds may be left out.", "The remaining notes are on the crystal's structure and ground state.", "In a chromate or an alkali metal's vanadate, the gap in r²SCAN can be too wide, as four were by 15 to 23% in our tests."], "caution": "Some of these results are doubtful; see the notes after them.", "structure": {"cell": {"a": 8.438, "c": 7.711}, "sites": [["Na", "9b", 0.0188, 0.2317, 0], ["V", "3a", 0, 0, 0.5888], ["O", "3a", 0, 0, 0.8089], ["O", "9b", 0.0831, 0.2171, 0.5048], ["O", "9b", 0.1243, 0.6891, 0.8624], ["H", "9b", 0.0145, 0.6748, 0.1863], ["H", "9b", 0.0371, 0.8336, 0.3049]], "relaxed_in": "r²SCAN", "starting_structure": "a calculated one from the Materials Project"}, "values": {"stable_charges": null, "transition_levels": null, "formation_energy_with_fermi_level_at_valence_band_top_eV": null, "formation_energy_with_fermi_level_in_mid_gap_eV": null}, "ground_state": {"method": "r²SCAN", "program": "our DFT code", "energy_above_hull_meV_per_atom": 0, "magnetic_order": "none"}, "notes_on_the_results": {"notes": ["Charges from +1 to −1 were calculated, in a supercell of 102 atoms whose images lie 10.1 Å apart. There, at one mean-value k-point, away from Γ, VASP relaxed 13 defect structures with PBEsol, and then, with r²SCAN, the best at each charge that the defect held. A relaxation stops, often at its first step in the second functional, once it is predicted to gain under 4 meV more in the first or 8 meV in the second, and that gain is counted. One that runs out of steps may have up to 50 meV left. The size correction (after Kumagai and Oba) uses a static permittivity of 6.6 to 6.9 by axis. Of three sites it is on the one that is lowest at a charge of +1, by 0.32 and 0.59 eV in PBEsol. Its other charges were started only there, and on another site its levels may differ.", "The band edges are HSE06's, by our DFT code, 5.7 eV apart. Aligned by the mean electrostatic potential, HSE06's valence-band top lies 0.72 eV below r²SCAN's, and its conduction-band bottom 0.59 eV above r²SCAN's, whose gap is 4.40 eV with the supercell's settings. Unless it is said below, a deep level stays put while those edges move, so its depth changes by that edge's shift.", "The defect's levels aren't settled, since at a charge of 0 and −1 a run didn't finish or didn't settle.", "The study goes on without counting those runs of the defect, so none of the numbers below is settled. As the Fermi level rises through the gap, the defect's charge goes from +1 to 0. (+1/0) lies 3.22 eV above the valence-band top and 2.49 eV below the conduction-band bottom: its electron traps itself on a single V (one with 4 O neighbours). That comes from the closed shell's own orbital, counted from the band edge, which avoids the self-interaction that spreads such a carrier. This level moves with that edge, so HSE06's shift is no part of its depth.", "At a charge of +1, it has 2 H at 1.91 to 1.99 Å and 3 Na at 2.57 Å, where O had 2 H at 0.99 Å and 3 Na at 2.39 to 2.43 Å, and 2 H atoms have moved 1.0 Å away from the defect's site. At a charge of 0 the defect has the trapped electron. 80% of its orbital is on one V, with 8% on one O nearby. The V's 4 bonds to O, of 1.68 to 1.86 Å, lengthen by between 0.03 and 0.10 Å.", "Formation energy, not settled: 1.35 eV with the Fermi level in mid-gap (−1.51 eV at the valence-band top and 1.71 eV at the conduction-band bottom), under the conditions of growth that favour the defect most, with chemical potentials, counted from the elements at 0 K, of −1.77 eV for Cl and −1.71 eV for O, in equilibrium with H₂ gas at 1000 K and 1 bar, solid NaCl from the Materials Project, solid H₂O from the Materials Project and solid NaVO₃ from the Materials Project. Where the energy is below zero, the defect would form until it had moved the Fermi level.", "At a charge of 0 the defect can capture a hole from the valence-band top, which frees 3.22 eV. Its luminescence isn't settled, since its levels aren't, so these numbers are only for information. The atoms then move, by 1.9 amu^½ Å in mass-weighted distance, and give 1.21 eV to phonons, so the emission peaks at 2.00 eV. Of that relaxation, 0.46 eV is the correction for the cell's size, mostly for the ions' polarisation beyond it. The motion and its forces are only those within the cell. By the forces that set off that motion, the phonons' mean energy is 132 meV, and so the Huang–Rhys factor is 9.2. That makes the band 0.94 eV wide at half its height in the cold, and 0.95 eV at 300 K. The two states' parabolas cross 0.83 eV up, which is the classical barrier to capture without light. Any error in HSE06's gap passes into these energies.", "At a charge of 0 and −1 at least one starting structure didn't settle, or rearranged the whole cell, and is left out. At a charge of −1 the extra electrons spread widely from each of the search's usual starting structures that settled in PBEsol, whose conduction band lies too low. A DX centre isn't ruled out.", "These further numbers aren't settled. A state at a charge of −1 isn't counted, since this method can't put a further, loosely held electron on the same footing as the trapped first one. If it is counted, then by r²SCAN's own states, at +1 and −1, without the trapped one, (+1/−1) lies 0.33 eV below the conduction-band bottom. A carrier in a wide orbital is counted from its band edge there, and moves with it from r²SCAN to HSE06. The energy of so spread an electron depends on the cell. At its one k-point, the perfect crystal's lowest empty level lies 0.00 eV above the conduction-band bottom."], "on_the_method": {"known_error": "Twenty donors' levels were 0.15 eV from measured ones on average, but the seven deeper than 0.1 eV were 0.4 off and the worst 1.4; formation energies were 0.5 eV off for Schottky and Frenkel pairs, nearly all in halides, and a like calculation of neutral oxygen vacancies was 0.8 eV off."}}, "run_times": {"this_property": ["Our DFT code, r²SCAN single point (17 atoms, 4×4×4 k-mesh): 8 s on 4 vCPUs (Intel Xeon).", "Our DFT code, HSE06 single point with band energies (17 atoms, 54 k-points, bands at 3 k-points): 36 s on 16 vCPUs (Intel Xeon).", "Our DFT code, r²SCAN single point with band energies (17 atoms, 128 k-points, bands at 4 k-points): 10 s on 4 vCPUs (Intel Xeon).", "Our DFT code, r²SCAN DFPT Γ-point phonons, permittivity and Born charges with their ground state (17 atoms, 4×4×4 k-mesh, further k-points of its own for the field's response): 22 s on 16 vCPUs (AMD EPYC).", "pydefect, finite-size charge corrections, 19 runs: 2 to 4 s each on 4 vCPUs, summing to 54 s.", "Its runs, timed or not, include those on the perfect crystal, and any on an element, but not those behind its hull of competing phases."]}}